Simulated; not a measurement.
{"formula": "GdVO4", "space_group": "I4_1/amd", "property": "relaxed structure and ground state", "method": {"name": "r²SCAN0", "program": "dft", "in_general": "The crystal is relaxed with density functional theory in a plane-wave PAW code, using r²SCAN0, a hybrid of r²SCAN with a quarter of exact exchange, with spin. DFT starts from a learned potential's guess (PET-MAD or PET-OMat) where that lies near the starting structure, and from the starting structure too where the guess goes far. A few collinear magnetic orders are tried wherever a moment survives, and the relaxation keeps the starting symmetry unless such an order lowers it. All this is at 0 K, for perfectly ordered crystals, without zero-point energy, spin–orbit coupling, a Hubbard U or long-range dispersion forces. Here r²SCAN relaxes each crystal first and searches its magnetic orders. r²SCAN0 then relaxes it again on a coarser k-mesh, and its energy is corrected to the usual mesh by the change that r²SCAN shows between the two. In HSE06, where we tested it, that leaves an error of about 2 meV per atom in an insulator, and up to 20 in a metal. Where both functionals give a crystal no moments and a gap of over 0.15 eV, and r²SCAN shows that the coarser mesh displaces its structure, that is corrected in the same way."}, "values": {"volume_Å3_per_atom": 13.59, "density_g_per_cm3": 5.54, "band_gap_eV": 5.72, "least_direct_gap_eV": 5.72, "magnetic_order": "antiferromagnetic", "net_spin_moment_μB_per_formula_unit": 0.0, "largest_atomic_spin_moment_μB": 6.92}, "structure": {"origin_choice": 2, "cell": {"a": 7.187, "c": 6.314}, "sites": [["Gd", "4a", 0, 0.75, 0.125], ["V", "4b", 0, 0.25, 0.375], ["O", "16h", 0, 0.0689, 0.2044]], "relaxed_in": "r²SCAN0", "starting_structure": "a measured one from the Crystallography Open Database", "before_relaxation": {"space_group": "I4_1/amd", "origin_choice": 2, "cell": {"a": 7.19, "c": 6.33}, "sites": [["Gd", "4a", 0, 0.75, 0.125], ["V", "4b", 0, 0.25, 0.375], ["O", "16h", 0, 0.06, 0.225]]}}, "measured": ["Measured at an unlisted temperature: a = 7.190 Å and c = 6.330 Å (Milligan and Vernon, Journal of Physical Chemistry 56, 145, 1952; COD 1527824). The relaxed volume is 0.3% smaller. In the measured cell, the relaxed fractional coordinates put every atom within 0.15 Å of its measured place."], "notes_on_the_results": {"notes": ["Relaxed GdVO₄: space group I4_1/amd, 12 atoms in the primitive cell, 13.59 Å³ per atom, 5.54 g/cm³", "Neighbours: Gd has 8 O (4 at 2.35 and 4 at 2.45 Å) [distorted GdO₈ triangular dodecahedron]. V has 4 O at 1.69 Å [VO₄ tetrahedron, angles 101 to 114°]. O has 1 V at 1.69 Å and 2 Gd at 2.35 and 2.45 Å. The shortest Gd–V distance is 3.16 Å, Gd–Gd 3.92 Å and V–V 3.92 Å.", "DFT ends in this structure both from the starting structure and from a learned potential's guess. Those two relaxations were in r²SCAN, from whose result r²SCAN0 went on.", "Formation energy: −3.287 eV per atom, from hcp Gd (space group P6_3/mmc, antiferromagnetic in the lowest state that our search found in r²SCAN0, unlike the real metal), bcc V (space group Im-3m) and O₂ molecules.", "Magnetism: undecided, since r²SCAN0 can't rank its best parallel and opposed orders. The results here are for the one that is antiferromagnetic, with no net moment. Spins are opposed in all of the Gd–Gd pairs at 3.92 Å. The spins form alternating (110) layers, 2.5 Å apart. The moments within atomic spheres, whose radii are about 0.4 of each atom's shortest bond and so grow with it, are Gd ±6.92 μB. r²SCAN searched the magnetic orders from six collinear starts, and its best with opposed spins was then relaxed in r²SCAN0, as were parallel spins. In r²SCAN0 it lies 0.7 meV per Gd below them, which is too little to rank them. The order that can't be ranked against this one has a net moment. In r²SCAN itself, the best order with opposed spins lies 1.3 meV per Gd below parallel spins.", "r²SCAN had relaxed the crystal to 13.75 Å³ per atom.", "Band gap (r²SCAN0): 5.72 eV, direct, at Γ. On this structure r²SCAN's gap is 3.51 eV, and direct."]}, "run_times": {"this_calculation": ["r²SCAN single point, 14 runs (spin-polarised): from 5 s (12 atoms, 4×4×4 k-mesh) to 27 s (12 atoms, 256 k-points) on 4 vCPUs, summing to 3.0 min.", "r²SCAN relaxation, 2 runs (12 atoms, spin-polarised, 6 steps): 19 s (4×4×4 k-mesh) and 19 s (32 k-points) on 4 vCPUs (Intel Xeon).", "r²SCAN0 single point, 3 runs (12 atoms, spin-polarised): from 15 s to 41 s (both of those: 3×3×3 k-mesh) on 16 vCPUs (AMD EPYC), summing to 80 s.", "PBEsol+U single point, 2 runs (12 atoms, 3×3×3 k-mesh, spin-polarised): 3 to 9 s each on 4 vCPUs (AMD EPYC).", "r²SCAN0 single point, 2 runs (12 atoms, 3×3×3 k-mesh, spin-polarised): 36 to 43 s each on 16 vCPUs (AMD EPYC).", "r²SCAN0 relaxation, 2 runs (12 atoms, 3×3×3 k-mesh, spin-polarised, 5 steps): 44 to 59 s each on 16 vCPUs.", "r²SCAN single point with band energies (12 atoms, 256 k-points, bands at 60 k-points, spin-polarised): 10 s on 16 vCPUs (AMD EPYC).", "r²SCAN single point with band energies (12 atoms, 256 k-points, bands at 4 k-points, spin-polarised): 18 s on 4 vCPUs (AMD EPYC).", "Together these used 89 vCPU-minutes."]}}